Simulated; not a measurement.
{"formula": "PdVTe5", "space_group": "Cmcm", "property": "band gap", "method": {"name": "HSE06, without phonons or spin–orbit coupling", "program": "dft", "known_error": "In our tests HSE06 left no gap in two magnets that are measured to have one of about 1 eV or more."}, "notes": ["The calculation keeps the crystal's symmetry, so it could miss a gap that needs orbitals or charges to order, or atoms to pair.", "The remaining notes are on the crystal's structure and ground state.", "r²SCAN+rVV10 can give a metal moments that are too large, or that the real one lacks, and can choose the wrong order."], "structure": {"cell": {"a": 3.67, "b": 13.116, "c": 15.524}, "sites": [["Pd", "4a", 0, 0, 0], ["V", "4c", 0, 0.4856, 0.25], ["Te", "4c", 0, 0.8297, 0.25], ["Te", "8f", 0, 0.0969, 0.1519], ["Te", "8f", 0, 0.3883, 0.0856]], "relaxed_in": "r²SCAN+rVV10", "starting_structure": "a guess, made by putting other elements into a known structure and scaling its cell"}, "values": {"band_gap_eV": 0.0}, "ground_state": {"method": "r²SCAN+rVV10", "program": "dft", "energy_above_hull_meV_per_atom": 92, "band_gap_eV": 0.0, "band_gap_with_spin_orbit_eV": 0.0, "magnetic_order": "antiferromagnetic"}, "run_times": {"this_property": ["HSE06 single point with band energies (28 atoms, 12 k-points, bands at 10 k-points, spin-polarised): 42 min on 32 vCPUs (Intel Xeon).", "PBEsol+U single point, 4 runs (28 atoms, 6 k-points, spin-polarised): 36 to 53 s each on 4 vCPUs (Intel Xeon), summing to 3.1 min.", "PBEsol+U search for the lowest filling of the orbitals (28 atoms, 6 k-points, spin-polarised, light settings): 3.9 min on 4 vCPUs (Intel Xeon).", "HSE06 single point with band energies (28 atoms, 12 k-points, bands at 10 k-points, spin-polarised): 3.6 min on 32 vCPUs (Intel Xeon).", "Together these used 25 vCPU-hours."]}}